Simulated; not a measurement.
{"subject": "Diffusion of one Pt adatom on Hf(0001)", "series": ["Adatoms on Hf(0001), in which the adatom changes", "Pt adatoms on metals' close-packed faces, in which the substrate's metal changes"], "substrate": "The cell has Hf₆₄ and one adatom, in 12.64 × 12.64 Å at 60°, and is 22.8 Å high. It was cut from the hcp crystal (a = 3.160 Å in PBEsol, and r²SCAN+rVV10's c/a of 1.577), with close-packed rows along x, and its lowest 32 atoms are held. The clean slab was relaxed in each semilocal method, also from one random shake, which found nothing lower by over 0.02 eV. No other reconstruction was tried, whatever the real face does.", "method": {"PBEsol": "Plane-wave PAW in the DFT code, with a cutoff of 420 eV (the middle of a smooth one), 3 × 3 k-points centred on Γ, Gaussian smearing of 0.15 eV extrapolated to zero, and a dipole correction. Sites and saddles were run without spin, unless a test of each found a lower magnetic state. Each site and saddle is converged to 0.03 eV/Å on DFT's own forces, and each saddle's DFT curvature along its path is negative or nearly zero, unless a doubt says otherwise. Forces had an SCF tolerance of 1e-6 eV an atom, which is looser than the default. Each energy had the default, and the program's search for lower electronic states. In a magnetic slab that search keeps the order of the slab's moments.", "r²SCAN+rVV10": "Converged in the same way at its own lattice constant (+0.8%), with a cutoff of 570 eV. Its points began at PBEsol's, and it had no search of its own for other sites or paths.", "RPBE": "Converged in the same way at its own lattice constant (+2.3%), with a cutoff of 420 eV. Its points began at PBEsol's, and it had no search of its own for other sites or paths.", "search": "The learned potential PET-MAD-S v1.6.0 and then PET-OMAD-S v1.0.0, corrected to this case's 12 PBEsol points, proposed the structures. From 6 unlike places it found 2 sites and traced 2 paths between sites, and 1 exchange with one surface atom, of which DFT followed the lowest if it came within about 0.6 eV of the hops. Every energy here is DFT's, but which sites a saddle joins, and the stability of each point in other directions, rest on that corrected potential. An exchange that DFT didn't follow can still end far below the adatom's lowest site.", "left_out": "The energies have no zero-point or thermal part, and no spin–orbit coupling. The cell is neutral, and the surface has no defects but those named."}, "known_errors": ["Against 87 measured barriers on flat faces, mostly of metals, r²SCAN+rVV10's median error is 26% (0.08 eV), more often too high than too low, which misses our mark of 20%. Between cases that share an adatom or a substrate and differ by over 0.1 eV, it has the right order in 169 of 186 pairs, with a mean error of 47% of the mean difference. The measurements have errors too, and those of different laboratories sometimes differ severalfold. On the 67 that all three have, the median errors are 25% in r²SCAN+rVV10, 26% in PBEsol and 19% in RPBE.", "Against 26 measured adsorption energies of metal atoms, nearly all on metals, r²SCAN+rVV10's median error is 26% (0.53 eV; always guessing the measured median gives 15%), and it binds too strongly in 21. That misses our mark of 10%.", "A harder search from other starts, begun on another potential, was made for 24 random cases of this sort. It changed none of 31 barriers by over 0.03 eV, and 2 more had a value in only one of the searches. Rearranged structures are only met by chance, and it met one over 0.1 eV below the usual search's lowest in 1 of those cases. In one its lowest site was 1.6 eV (20%) higher.", "In 15 random cases on flat metals, two more layers with a finer k-mesh and more vacuum changed barriers by a mean of 0.01 eV (2% of their mean size) and at most 0.03 eV, and adsorption energies by a mean of 0.04 eV (1% or less of their mean size) and at most 0.14 eV. In 1 case the larger cell gave no barrier. In one more the two cells' lowest sites were unlike structures, 2.8 eV apart.", "In 11 random cases on flat metals, a wider cell changed barriers by a mean of 0.01 eV (3% of their mean size) and at most 0.07 eV, and adsorption energies by a mean of 0.04 eV (1% of their mean size) and at most 0.11 eV. In one more the two cells' lowest sites were unlike structures, 1.1 eV apart."], "meanings": "An adsorption energy is from the clean slab and the free atom, and is negative where the atom binds. A barrier for hopping is the highest saddle on the lowest route that was found from the adatom's lowest site to a copy of it, less that site's energy. A structure counts as rearranged, and not as a site, if an atom of the slab has left its place, or if the adatom lies over 2 Å below where it would touch the slab from above (by covalent radii).", "doubts": ["Some of these results are doubtful; see the notes after them."], "energies_eV": {"barrier for hopping, in the easiest direction": {"PBEsol": 0.365, "r²SCAN+rVV10": 0.367, "RPBE": 0.374}, "adsorption energy": {"PBEsol": -8.09, "r²SCAN+rVV10": -7.837, "RPBE": -6.902}}, "agreement_between_methods": ["The barrier for hopping spans 0.009 eV among these 3 methods, or 2% of their mean size.", "The adsorption energy spans 1.188 eV among these 3 methods, or 16% of their mean size.", "They agree on the sign of each energy that more than one of them gives."], "rates_per_second": {"about": "At 25, 100, 250 and 400 °C, for crossing one copy of that saddle from the site that its barrier counts from, by transition-state theory with no tunnelling or recrossing. Every method takes PBEsol's prefactors, which treat the adatom alone, on a held slab, as a quantum harmonic oscillator. The prefactors haven't been checked against measurements, and an error of 0.1 eV in a barrier changes a rate 49-fold at 25 °C and 5.6-fold at 400 °C.", "hopping, in the easiest direction": {"prefactor": "2.1e12, 2.1e12, 2.1e12, 2.1e12 (from vibrations of 2.4, 2.4 and 4.4 THz at the site, and 2.8 and 4.2 THz across the saddle)", "PBEsol": "1.4e6, 2.4e7, 6.3e8, 3.8e9", "r²SCAN+rVV10": "1.3e6, 2.3e7, 6.0e8, 3.7e9", "RPBE": "9.9e5, 1.8e7, 5.2e8, 3.3e9", "fastest_over_slowest": "1.4, 1.3, 1.2, 1.2"}}, "routes_in_PBEsol": {"barrier for hopping, in the easiest direction": "Routes of this height span the whole plane. On the corrected potential one of them has 2 moves, of 1.8 and 1.8 Å, and advances by (1.6, 2.7) Å."}, "sites_and_saddles_in_PBEsol": {"lowest site": {"place": "an fcc hollow (above no atom of the second layer)", "nearest_neighbours_A": "3 Hf at 2.57", "height_over_the_clean_slab's_outermost_atom_A": 1.84, "most_displaced_atom_of_the_slab": "Hf, by 0.04 Å", "adatom's_Hirshfeld_moment_muB": 0.0, "change_in_the_work_function_eV": -0.03, "atoms_around_the_adatom_A": "Pt 0.00 0.00 0.00; Hf 1.59 0.92 -1.80; Hf 0.00 -1.84 -1.80; Hf -1.59 0.92 -1.80; Hf -3.16 -1.83 -1.81; Hf 0.00 3.66 -1.81; Hf 3.17 -1.83 -1.81"}, "saddle of the hop": {"energy_over_the_lowest_site_eV": 0.365, "place": "0.3 Å from a bridge", "nearest_neighbours_A": "2 Hf at 2.53, 1 Hf at 2.79", "height_over_the_clean_slab's_outermost_atom_A": 1.82, "most_displaced_atom_of_the_slab": "Hf, by 0.22 Å", "adatom's_Hirshfeld_moment_muB": 0.0, "change_in_the_work_function_eV": -0.02, "adatom's_rough_share_of_the_motion_along_the_path": 0.82, "atoms_around_the_adatom_A": "Pt 0.00 0.00 0.00; Hf 0.55 1.61 -1.87; Hf -1.12 -1.29 -1.87; Hf 1.95 -1.12 -1.66; Hf -2.61 1.50 -1.72; Hf 0.49 -0.28 -4.21"}, "other site 1": {"energy_over_the_lowest_site_eV": 0.328, "place": "an hcp hollow (above an atom of the second layer)", "nearest_neighbours_A": "3 Hf at 2.59", "height_over_the_clean_slab's_outermost_atom_A": 1.87, "most_displaced_atom_of_the_slab": "Hf, by 0.04 Å", "adatom's_Hirshfeld_moment_muB": 0.0, "change_in_the_work_function_eV": -0.01, "atoms_around_the_adatom_A": "Pt 0.00 0.00 0.00; Hf 1.58 -0.91 -1.83; Hf -1.59 -0.91 -1.83; Hf 0.00 1.83 -1.83; Hf 0.00 -3.68 -1.85; Hf 3.19 1.85 -1.85; Hf -3.19 1.85 -1.85"}}, "clean_surface": {"work_function_eV": {"PBEsol": 4.44, "r²SCAN+rVV10": 4.34, "RPBE": 4.19}, "top_layer's_d_band_centre_from_the_Fermi_level_eV": {"PBEsol": {"Hf": 1.63}}, "largest_Hirshfeld_moment_of_an_atom_muB": {"PBEsol": 0.0, "r²SCAN+rVV10": 0.88, "RPBE": 0.59}}, "free_atom": {"moment_muB": {"PBEsol": 2.0, "r²SCAN+rVV10": 2.0, "RPBE": 2.0}, "has_fractional_occupations_in": ["PBEsol"]}, "notes_on_the_results": {"doubts": ["For the lowest site, the program warned in r²SCAN+rVV10 that it couldn't confirm the electronic state as the lowest.", "The clean slab is magnetic in r²SCAN+rVV10 (up to 0.88 μB on an atom) and RPBE (up to 0.59 μB on an atom), but not in PBEsol. That magnetism may be an error of the functional, which its values then carry."]}, "run_times": ["r²SCAN+rVV10 relaxation of a bulk metal in the DFT code (2 atoms): 16 s on 8 vCPUs (AMD EPYC).", "r²SCAN+rVV10 relaxation of a clean slab (64 atoms): 4,021 s on 16 vCPUs (AMD EPYC).", "PBEsol relaxation of a bulk metal in the DFT code (2 atoms): 10 s on 8 vCPUs (AMD EPYC).", "PBEsol relaxation of a clean slab, 2 runs (64 atoms): 178 to 655 s each on 16 vCPUs (AMD EPYC).", "search for sites and paths on the learned potential PET-MAD-S v1.6.0 (65 atoms): 232 s on 8 vCPUs (AMD EPYC).", "PBEsol single points that steer the search in the DFT code, 3 runs (65 atoms): 274 to 547 s each on 16 vCPUs (AMD EPYC 9755, Intel Xeon 6975P-C).", "search for sites and paths on the learned potential PET-OMAD-S v1.0.0, corrected to the DFT points so far, 4 runs (65 atoms): 75 to 166 s each on 8 vCPUs (AMD EPYC).", "PBEsol points that settle a minimum, and its search for lower states, in the DFT code, 2 runs (65 atoms): 716 to 805 s each on 16 vCPUs (AMD EPYC).", "PBEsol points that settle a saddle, and its search for lower states, in the DFT code (65 atoms): 916 s on 16 vCPUs (AMD EPYC).", "PBEsol single point of a clean slab, with the search for lower states, in the DFT code (64 atoms): 679 s on 16 vCPUs (AMD EPYC).", "PBEsol states of a free atom in the DFT code (1 atoms): 16 s on 8 vCPUs (AMD EPYC).", "PBEsol single points for the adatom's vibrations in the DFT code, 2 runs (65 atoms): 358 to 581 s each on 16 vCPUs (AMD EPYC, Intel Xeon 6975P-C).", "r²SCAN+rVV10 single point of a clean slab, with the search for lower states, in the DFT code (64 atoms): 6,740 s on 16 vCPUs (AMD EPYC 9755).", "r²SCAN+rVV10 states of a free atom in the DFT code (1 atoms): 323 s on 8 vCPUs (AMD EPYC).", "r²SCAN+rVV10 points that settle a minimum, and its search for lower states, in the DFT code (65 atoms): 6,767 s on 16 vCPUs (AMD EPYC).", "convergence of a site or saddle in the DFT code, with no result as it ran out of memory: 1,461 s on 16 vCPUs (AMD EPYC).", "r²SCAN+rVV10 points that settle a saddle, and its search for lower states, in the DFT code (65 atoms): 2,985 s on 32 vCPUs (AMD EPYC).", "RPBE relaxation of a bulk metal in the DFT code (2 atoms): 22 s on 8 vCPUs (AMD EPYC).", "RPBE relaxation of a clean slab, 2 runs (64 atoms): 407 to 859 s each on 16 vCPUs (AMD EPYC).", "RPBE single point of a clean slab, with the search for lower states, in the DFT code (64 atoms): 857 s on 16 vCPUs (AMD EPYC).", "RPBE states of a free atom in the DFT code (1 atoms): 24 s on 8 vCPUs (AMD EPYC).", "RPBE points that settle a minimum, and its search for lower states, in the DFT code (65 atoms): 1,832 s on 16 vCPUs (Intel Xeon).", "RPBE points that settle a saddle, and its search for lower states, in the DFT code (65 atoms): 2,195 s on 16 vCPUs (AMD EPYC)."]}